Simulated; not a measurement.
{"formula": "Y2MnF8", "space_group": "C2/m", "property": "lattice thermal conductivity", "of": {"temperature_K": 600}, "method": {"name": "the phonons' Boltzmann equation with three-phonon, four-phonon and isotope scattering but none by spins, and wave-like tunnelling between branches, on forces from r²SCAN+U", "program": "The DFT code, phono3py 4.13 and FourPhonon 1.3, with our own scripts for the force constants", "known_error": "In our tests near 300 K, some in PBEsol, crystals that were too anharmonic for this method or had imaginary modes came out at 0.3 to 4 times the measured value."}, "notes": ["The crystal is taken as perfectly ordered, and any mixing of its elements on one kind of site, as in a solid solution, would usually lower the conductivity, and greatly if their masses differ widely.", "An element's sites are numbered in the order in which the structure lists them.", "Wavevectors q are in the reciprocal axes of the conventional cell.", "The remaining notes are on the crystal's structure and ground state.", "In our tests on five chlorides and bromides, the gap in r²SCAN with a U was up to 1.5 eV too narrow. We have tested no fluoride, whose gap may be several eV too narrow.", "r²SCAN+U can choose the wrong magnetic order, or give one to a crystal that really has none."], "caution": "Some of these results are doubtful; see the notes after them.", "structure": {"cell": {"a": 14.352, "b": 3.612, "c": 5.321, "beta": 109.79}, "sites": [["Y", "4i", 0.3262, 0, 0.317], ["Mn", "2a", 0, 0, 0], ["F", "4i", 0.0936, 0, 0.4305], ["F", "4i", 0.1773, 0, 0.9619], ["F", "4i", 0.2813, 0, 0.676], ["F", "4i", 0.4596, 0, 0.1814]], "relaxed_in": "r²SCAN+U (U = 1.7 eV on Mn)", "starting_structure": "a calculated one from the Alexandria database"}, "values": {"conductivity_W_per_m_K": null}, "ground_state": {"method": "r²SCAN+U", "program": "dft", "energy_above_hull_meV_per_atom": 47, "magnetic_order": "antiferromagnetic"}, "notes_on_the_results": {"notes": ["The conductivity isn't settled, since at 600 K the calculated widths of its phonons are on average 11.6% of their frequencies, and we trust this perturbation theory only up to 8%. The fitted force constants give no imaginary phonon.", "The solution itself came to 1.76 W/(m K), as a mean over directions. That and the figures below may be far off, and count as no values. In our tests, crystals that were too anharmonic mostly came out at 0.4 to 0.9 times their measured conductivities, but CuI at 4 times. The force constants were fitted to the forces in 64 randomly displaced supercells, with Born charges found by perturbation theory with PBEsol+U, on the crystal as relaxed in that, with a U of 3.9 eV on Mn.", "By direction, the solution came to 1.42 W/(m K) along a, 2.27 along b and 1.63 along c, and its principal values are 1.38, 1.63 and 2.27. The lowest lies 3° from the normal to b and c.", "The forces are those of the antiferromagnetic state that was calculated, at 0 K. Its spins then have less symmetry than the crystal, so the fit averages the force constants over their domains, and misses the harmonic forces by 0.7%. Heat that the spins carry is left out, and so is their scattering of phonons. That scattering would lower the lattice's part, above all where the spins are disordered. In our test at 300 K, MnF₂, MnO and MnTe, and NiO and Fe₂O₃ with a U, came out at 0.7 to 1.4 times their measured conductivities, but Cr₂O₃ at 3.4 times.", "The heat capacity is 3.38 MJ/(m³ K). In displacements as large as classical thermal motion's, the cubic forces are 22% of the harmonic ones. The strongest bonds set that figure, which says little of a loosely held atom. Over all the modes, most of which carry little heat, the phonons' widths are on average 11.6% of their frequencies. Four-phonon collisions make 19% of the scattering of those that carry the heat.", "Half of the heat is carried by phonons below 69 cm⁻¹, and nine tenths below 264, in a spectrum that reaches 516. Half is carried by free paths of over 2.5 nm, in modes that hold 1.2% of the heat capacity. Half is carried by phonons that are faster than 3.1 km/s, and half by those that live longer than 0.79 ps. These medians follow whichever modes still carry the heat, so more scattering can raise them.", "By frequency, in steps of 50 cm⁻¹ from zero, the shares of the heat are 35, 26, 16, 9, 4, 3 and 3%, with 5% above 350. By branch, counted from the lowest at each wavevector, the first 6 carry 19, 24, 20, 7, 4 and 3%, and the other 27 together 23%.", "These are the 8 modes with the largest shares of the heat on this mesh of 810 wavevectors, each with its number of equivalent wavevectors, its frequency, speed and lifetime, and their joint share: branch 3 at q = (0, 1/15, 0), ×2, 42 cm⁻¹, 6.7 km/s, 7.0 ps, 3.9%; branch 2 at q = (0, 1/15, 0), ×2, 24 cm⁻¹, 3.9 km/s, 14 ps, 2.6%; branch 3 at q = (1/3, 1/15, 0), ×4, 60 cm⁻¹, 6.2 km/s, 1.9 ps, 2.0%; branch 2 at q = (0, 0, 1/9), ×2, 28 cm⁻¹, 3.8 km/s, 8.8 ps, 1.9%; branch 3 at q = (1/3, 0, −1/9), ×2, 50 cm⁻¹, 5.3 km/s, 4.0 ps, 1.9%; branch 2 at q = (0, 1/15, 1/9), ×4, 32 cm⁻¹, 3.6 km/s, 5.3 ps, 1.7%; branch 2 at q = (1/3, 0, 0), ×2, 30 cm⁻¹, 3.6 km/s, 7.4 ps, 1.6%; branch 1 at q = (1/3, 1/15, −1/9), ×4, 29 cm⁻¹, 3.3 km/s, 5.6 ps, 1.6%. The modes nearest Γ also stand for the longer waves that the mesh misses, so their shares, and those of the lowest frequencies, depend on the mesh. The four-phonon rates are sampled at random, so the lifetime and share of a mode that is scattered mostly that way can be far off.", "It would be 17% higher without four-phonon scattering, the same with one isotope of each element, and the same by relaxation times. Tunnelling between modes gives 46% of it, or 0.81 W/(m K), which is left out of the shares of the heat above. Our own correction for the longest sound waves, which phono3py's mesh samples poorly, gives 7% of the conductivity. In grains of 100 nm, whose walls scatter every phonon, it is 1.67 W/(m K), or 95% as much. That includes 0.81 W/(m K) of tunnelling, which was calculated again with the walls' scattering added to the modes' widths. Of the heat in those grains, tunnelling aside, half is carried below 84 cm⁻¹ and nine tenths below 278, and the lowest three branches carry 59%. With tunnelling, the conductivity within such a grain is 1.36 W/(m K) along a, 2.14 along b and 1.56 along c. Tunnelling isn't calculated again for the mean values without four-phonon scattering and with one isotope of each element, but is held at 0.81 W/(m K).", "By the fitted force constants, the lowest optical mode at Γ is 93 cm⁻¹, moving the atoms mostly along a, with 61% of its kinetic energy on Mn and 38% on F (14% on F2 and 14% on F4); and the lowest mode of the waves that double the cell, at q = (0, 0, 1/2), is 51 cm⁻¹, with 40% of its kinetic energy on Y, 31% on Mn and 29% on F (15% on F2). A mode can be low because its atoms are heavy, so these shares needn't show which atom is held most loosely.", "At 600 K its phonons are strongly damped. Heat then also shifts their frequencies, which is left out, and can change the value by a third or more.", "A separate calculation of its harmonic spectrum, by frozen waves, found no imaginary mode at its own wavevectors."]}, "run_times": {"this_property": ["Drawing of randomly displaced supercells: 2 s on 4 vCPUs (Intel Xeon).", "r²SCAN+U single point, 68 runs (spin-polarised): from 12 s (66 atoms, 4 k-points) to 74 s (110 atoms, 2×2×2 k-mesh) on 16 vCPUs, summing to 37 min.", "PBEsol+U single point, 2 runs (22 atoms, spin-polarised): 9 s (48 k-points) and 18 s (168 k-points) on 16 vCPUs (Intel Xeon).", "PBEsol+U relaxation (22 atoms, 48 k-points, spin-polarised, 7 steps): 16 s on 16 vCPUs (Intel Xeon).", "PBEsol+U single point with band energies, 2 runs (22 atoms, 168 k-points, spin-polarised): 23 s (bands at 51 k-points) and 40 s (bands at 179 k-points) on 16 vCPUs.", "PBEsol+U DFPT permittivity and Born charges with their ground state (22 atoms, 48 k-points, further k-points of its own for the field's response, spin-polarised): 65 s on 16 vCPUs (Intel Xeon).", "phono3py and FourPhonon, phonon Boltzmann transport with three-phonon scattering and randomly sampled four-phonon processes, after a fit of force constants to given forces (11 atoms, 810 three-phonon q-points): 4.7 min on 16 vCPUs (AMD EPYC).", "Together these used 12 vCPU-hours."]}}